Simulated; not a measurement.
{"formula": "Cs2NaZrBr6", "space_group": "Fm-3m", "property": "magnetic ground state among collinear orders", "method": {"name": "r²SCAN+rVV10", "program": "dft", "known_error": "On insulators without a U in our tests, it told rightly whether a magnet has a net moment or is an antiferromagnet in 124 of 135, missed measured ordered moments by 0.4 μB on average, and gave an order to 9 of 22 that really have none. Its competing phases and elements may have used any of our builds. Put on one zero, their energies agreed within 0.13 meV per atom in nine of ten, but about one magnetic run in fifty ended in another state."}, "notes": ["The moments are spins alone, and a site's is that within a sphere whose radius is about 0.4 of its atom's shortest bond.", "Without a U, the gap in r²SCAN+rVV10 of a compound with moments on an open d shell can be several times too narrow."], "caution": "Some of these results are doubtful; see the notes after them.", "structure": {"cell": {"a": 11.066}, "sites": [["Cs", "8c", 0.25, 0.25, 0.25], ["Na", "4a", 0, 0, 0], ["Zr", "4b", 0.5, 0.5, 0.5], ["Br", "24e", 0.2567, 0, 0]], "relaxed_in": "r²SCAN+rVV10", "starting_structure": "a calculated one from the Alexandria database"}, "values": {"magnetic_order": "antiferromagnetic", "kind_of_order_is_decided_in_this_method": true, "net_moment_μB_per_formula_unit": 0.0, "site_moments_μB": {"Zr": [0.6, -0.6]}, "list_of_orders": [{"order": "parallel spins", "energy_meV_per_magnetic_atom": 0}, {"order": "the ground state's order (spins opposed in 1/3 of the Zr–Zr pairs at 7.77 Å)", "energy_meV_per_magnetic_atom": 1.2}, {"order": "spins opposed in all of the Zr–Zr pairs at 7.77 Å", "energy_meV_per_magnetic_atom": 3.4}]}, "ground_state": {"method": "r²SCAN+rVV10", "program": "dft", "energy_above_hull_meV_per_atom": 31}, "notes_on_the_results": {"notes": ["By their coarse meshes of k-points, the list's energies can be several meV off.", "Spins are opposed in half of the Zr–Zr pairs at 7.82 Å and in all at 11.07 Å. The spins form alternating (111) layers, 6.4 Å apart. With its spins parallel, the net moment is 1.00 μB per formula unit, which counts the spin outside the spheres too.", "This is the lowest state found from 11 collinear starts. The list's distances and energies, per Zr, are from rougher runs with fewer k-points, on one structure close to the final one. With the two compared states relaxed and with the full k-points, this state lies 2.6 meV per Zr below parallel spins.", "The starting structure's symmetry leaves electrons in a partly filled degenerate level, so strains that split it were tried too, and led to this state. Parallel spins weren't found with the same distortion, so the small difference between the two may hold more than a coupling of the spins.", "A distortion to a lower symmetry strains the crystal by up to 1.0% and shifts atoms by up to 0.02 Å, which is averaged out in the structure that is given. Before that averaging, Zr has 6 Br (4 at 2.68 and 2 at 2.71 Å)."]}}